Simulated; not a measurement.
{"formula": "Y6CoRh5", "space_group": "Cmmm", "property": "orbital make-up of the electronic states", "method": {"name": "r²SCAN, with Löwdin's projections of the states", "program": "our DFT code", "known_error": "In our tests on 61 crystals, our DFT code and VASP agreed within 0.05 eV on a centre and 1 point on a share nine times in ten, but another choice of orbitals often changes a share by 10 to 60% of itself, and typically moves a centre by 0.1 eV, or by 0.3 for an early metal's d and 0.7 for a metal's p."}, "notes": ["Our DFT code projects the states on free atoms' orbitals, made orthogonal by Löwdin's method, and our own script averages over energy, so counts and shares are approximate.", "A shell's centre is the mean energy of the middle 80% of its filled states, over all its element's atoms, and its marks are the means around their 10% and 90% points. Its count includes its share of the bonds, so a formally empty shell has one too.", "Energies are from the Fermi level, and states are counted down to −12 eV, or −17 for Y 4d. A shell may have gaps between its marks, so its centre is a mean and needn't be a level. Weight in a distant band can pull a mark far out, and the centre too.", "Densities of states are of both spins, and are converged to about 5%, except beside narrow peaks and in dips. Those at the Fermi level are averaged over about 0.1 eV, so beside a steep edge they take in its tail.", "The rest of the states lies in shells that aren't named, such as most elements' outer s, or in no orbital, as between the atoms. Most metals' empty p shells aren't projected on, so their neighbours' counts and shares take in part of that weight.", "The d shell of Y is wide enough to take in part of the neighbours' states, so its weight in the filled states and at the Fermi level can be too high.", "The remaining notes are on the crystal's structure and ground state.", "r²SCAN puts the magnetic metals Cr, Fe and Co too low in energy beside many of their compounds, so one that has been made can seem unstable, most of all where that element is among its competing phases.", "r²SCAN can give a metal moments that are too large, or that the real one lacks, and can choose the wrong order."], "structure": {"cell": {"a": 4.829, "b": 14.476, "c": 6.831}, "sites": [["Y", "4k", 0, 0, 0.2492], ["Y", "8n", 0, 0.3337, 0.2493], ["Co", "2b", 0.5, 0, 0], ["Rh", "2c", 0.5, 0, 0.5], ["Rh", "4i", 0, 0.166, 0], ["Rh", "4j", 0, 0.1676, 0.5]], "relaxed_in": "r²SCAN", "starting_structure": "a calculated one from the Alexandria database"}, "values": {"filled_shells": {"Y 4d": {"electrons_per_atom": 2.0, "centre_eV": -2.35, "lower_mark_eV": -3.7, "upper_mark_eV": -0.6}, "Co 3d": {"electrons_per_atom": 7.8, "centre_eV": -1.8, "lower_mark_eV": -3.1, "upper_mark_eV": -0.9}, "Rh 4d": {"electrons_per_atom": 8.4, "centre_eV": -2.44, "lower_mark_eV": -3.4, "upper_mark_eV": -1.4}}, "states_at_the_fermi_level_per_eV_per_atom": 0.33, "mean_states_per_eV_per_atom_in_ranges_from_the_fermi_level": {"−1.5 to 0 eV": 0.66, "−0.3 to 0 eV": 0.32, "0 to 0.3 eV": 0.39, "0 to 1.5 eV": 0.62}, "shares_at_the_fermi_level_percent": {"Rh 4d": 38, "Y 4d": 37, "Co 3d": 3, "the rest": 22}, "states_at_the_fermi_level_per_eV_per_atom_of_its_element": {"Y 4d": 0.24, "Co 3d": 0.12, "Rh 4d": 0.3}}, "ground_state": {"method": "r²SCAN", "program": "our DFT code", "energy_above_hull_meV_per_atom": 17, "magnetic_order": "ferromagnetic"}, "notes_on_the_results": {"notes": ["Within 1.5 eV of the Fermi level the density of states, per eV and atom and averaged over about 0.1 eV, is highest (1.32) at −1.10 eV. Within 1.5 eV of the Fermi level it is lowest (0.30) at −0.05 eV."]}, "run_times": {"this_property": ["Our DFT code, r²SCAN single point with density of states (12 atoms, 320 k-points, 1,960-point k-mesh for the density of states, spin-polarised): 1.8 min on 16 vCPUs (AMD EPYC)."]}}